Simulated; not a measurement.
{"formula": "LaZn3As3", "space_group": "Pnma", "property": "point defect", "of": {"defect": "Pr on La's site"}, "method": {"name": "r²SCAN supercell at one k-point, searched from several starting structures in PBEsol, corrected for its size, and set against HSE06's band edges, with the 4f electrons of Pr held in the core, as many as Pr³⁺ has", "program": "VASP 6.6.1, with our DFT code for the band edges and the permittivity, and pydefect 0.10.1 for the correction", "known_error": "This sort of defect wasn't checked systematically, but donors' levels deeper than 0.1 eV were 0.4 eV from measured ones on average, and anion vacancies' 0.6 eV; any level at which the 4f shell of Pr gains or loses an electron is missing, and so is any charge that needs one; formation energies were 0.5 eV off for Schottky and Frenkel pairs, nearly all in halides, and a like calculation of neutral oxygen vacancies was 0.8 eV off."}, "notes": ["Charges from +2 to −2 were calculated, in a supercell of 84 atoms whose images lie 11.6 Å apart. There, at one mean-value k-point, away from Γ, VASP relaxed 15 defect structures with PBEsol, and then, with r²SCAN, the best at each charge that the defect held. A relaxation stops, often at its first step in the second functional, once it is predicted to gain under 4 meV more in the first or 8 meV in the second, and that gain is counted. One that runs out of steps may have up to 50 meV left. The size correction (after Kumagai and Oba) uses a static permittivity of 23 to 32 by axis, from our DFT code's perturbation theory with r²SCAN. That functional gives this crystal a direct gap of only 0.50 eV, so the permittivity is a rough one, from a coarse k-mesh that avoids the points of high symmetry.", "An electron that might trap itself beside it wasn't sought. Only the nearest neighbours are listed, so longer bonds may be left out."], "caution": "Some of these results are doubtful; see the notes after them.", "structure": {"cell": {"a": 12.613, "b": 4.1, "c": 11.563}, "sites": [["La", "4c", 0.1622, 0.25, 0.0602], ["Zn", "4c", 0.0511, 0.25, 0.7655], ["Zn", "4c", 0.2211, 0.25, 0.3485], ["Zn", "4c", 0.4339, 0.25, 0.9643], ["As", "4c", 0.138, 0.25, 0.5664], ["As", "4c", 0.3543, 0.25, 0.7634], ["As", "4c", 0.4139, 0.25, 0.382]], "relaxed_in": "r²SCAN", "starting_structure": "a measured one from the Crystallography Open Database"}, "values": {"host_band_gap_eV": 0.44, "stable_charges": [0], "transition_levels": [], "formation_energy_with_fermi_level_at_valence_band_top_eV": {"0": 0.11}, "formation_energy_with_fermi_level_in_mid_gap_eV": 0.11, "growth_for_these_energies": {"favours_the_defect": "most", "chemical_potentials_from_elements_at_0_K_eV": {"Pr": -2.97, "La": -3.26}, "in_equilibrium_with": ["solid PrZn₃As₃ from the Materials Project"]}}, "ground_state": {"method": "r²SCAN", "program": "our DFT code", "energy_above_hull_meV_per_atom": 0, "magnetic_order": "none"}, "notes_on_the_results": {"notes": ["Aligned by the mean electrostatic potential, HSE06's valence-band top lies 0.08 eV below r²SCAN's, and its conduction-band bottom 0.02 eV above r²SCAN's, whose gap is 0.35 eV with the supercell's settings. Unless it is said below, a deep level stays put while those edges move, so its depth changes by that edge's shift.", "The defect is neutral at every Fermi level, with no level in the gap.", "At a charge of 0, it has 7 As at 3.06 to 3.24 Å and 5 Zn at 3.40 to 3.70 Å, where La had 7 As at 3.06 to 3.25 Å and 5 Zn at 3.42 to 3.69 Å.", "The 4f electrons of Pr are held in the core, so any band edge, level or trapping that they would bring is left out. Much of the conduction-band bottom lies on La, whose 4f levels r²SCAN misplaces, so the defect's levels are less sure than usual.", "Another form of this crystal is 3 meV per atom lower, so this one may be unstable to a distortion that this supercell can't hold.", "The remaining notes are on the crystal's structure and ground state.", "In r²SCAN, a gap as narrow as this crystal's is often half the real one, or less."]}, "run_times": {"this_property": ["Our DFT code, r²SCAN single point (28 atoms, 20 k-points): 16 s on 4 vCPUs (Intel Xeon 6975P-C).", "Our DFT code, HSE06 single point with band energies (28 atoms, 24 k-points, bands at 1 k-point): 7.1 min on 32 vCPUs (Intel Xeon).", "Our DFT code, r²SCAN single point with band energies (28 atoms, 32 k-points, bands at 4 k-points): 42 s on 4 vCPUs (Intel Xeon).", "Our DFT code, r²SCAN DFPT permittivity and Born charges with their ground state (28 atoms, 12 k-points): 12 min on 16 vCPUs (Intel Xeon).", "Our DFT code, r²SCAN DFPT Γ-point phonons with their ground state (28 atoms, 12 k-points): 39 min on 16 vCPUs (Intel Xeon).", "pydefect, finite-size charge corrections, 12 runs: 2 to 3 s each on 4 vCPUs, summing to 25 s.", "Its runs, timed or not, include those on the perfect crystal, and any on an element, but not those behind its hull of competing phases."]}}